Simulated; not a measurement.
{"formula": "HgBeSe2", "space_group": "Pna2_1", "property": "point defect", "of": {"defect": "Se on Hg's site"}, "method": {"name": "HSE06 supercell at one k-point, with the atoms held where r²SCAN left them after a search in PBEsol, and corrected for its size", "program": "VASP 6.6.1, with our DFT code for the band gap and the permittivities, and pydefect 0.10.1 for the correction"}, "notes": ["Charges from +4 to −2 were calculated, in a supercell of 48 atoms whose images lie 9.5 Å apart. There, at one mean-value k-point, away from Γ, VASP relaxed 26 defect structures with PBEsol, and then, with r²SCAN, the best at each charge that the defect held. A relaxation stops, often at its first step in the second functional, once it is predicted to gain under 4 meV more in the first or 8 meV in the second, and that gain is counted. One that runs out of steps may have up to 50 meV left. The size correction (after Kumagai and Oba) uses a static permittivity of 13.3 to 14.6 by axis.", "Only the nearest neighbours are listed, so longer bonds may be left out.", "The remaining notes are on the crystal's structure and ground state.", "The gap in r²SCAN is typically 20 to 30% too narrow, by our tests.", "With spin–orbit coupling a gap in r²SCAN is usually too narrow, so it needn't be nearer the real one than the gap without."], "caution": "Some of these results are doubtful; see the notes after them.", "values": {"host_band_gap_eV": 1.92, "stable_charges": [2, 1, 0, -2], "transition_levels": [{"charges": "+2/+1", "above_valence_band_eV": 0.12, "below_conduction_band_eV": 1.79}, {"charges": "+1/0", "above_valence_band_eV": 0.37, "below_conduction_band_eV": 1.54}, {"charges": "0/-2", "above_valence_band_eV": 1.44, "below_conduction_band_eV": 0.48}]}, "structure": {"cell": {"a": 6.797, "b": 8.027, "c": 6.567}, "sites": [["Hg", "4a", 0.0879, 0.1249, 0], ["Be", "4a", 0.0712, 0.6256, 0.0068], ["Se", "4a", 0.0536, 0.5962, 0.6653], ["Se", "4a", 0.1103, 0.1527, 0.5978]], "relaxed_in": "r²SCAN", "starting_structure": "a calculated one from the Alexandria database"}, "ground_state": {"method": "r²SCAN", "program": "our DFT code", "energy_above_hull_meV_per_atom": 30, "magnetic_order": "none"}, "notes_on_the_results": {"notes": ["VASP then ran HSE06 on five of the defect's structures and on the perfect cell, with the atoms held. Those are the states that were stable in r²SCAN or might become so, and the hybrid hasn't tested any other charge. The valence-band top is the perfect cell's highest level, moved by r²SCAN's step from its k-point to the true top, and the gap of 1.9 eV is HSE06's by our DFT code. These values leave out spin–orbit coupling, which narrows the ground state's gap by 0.10 eV.", "As the Fermi level rises through the gap, the defect's charge goes from +2 to +1, then 0, then −2. (+2/+1) lies 0.12 eV above the valence-band top and 1.79 eV below the conduction-band bottom. (+1/0) lies 0.37 eV above the valence-band top and 1.54 eV below the conduction-band bottom. (0/−2) lies 1.44 eV above the valence-band top and 0.48 eV below the conduction-band bottom. It takes more than one electron at once (negative U), and there the charge −1 lies 0.21 eV higher.", "Counting from the valence-band top, the study from r²SCAN's energies, in the same gap, has (+2/+1) at 0.14 eV; (+1/0) at 0.43 eV; (0/−2) at 1.40 eV.", "At a charge of +2, it has 4 Se at 2.48 to 2.69 Å, where Hg had 4 Se at 2.66 to 2.68 Å. At a charge of +1, with one unpaired electron and 81% of the atoms' spin on two Se, it has 3 Se at 2.45 to 2.76 Å, where Hg had 4 Se at 2.66 to 2.68 Å (of which 1 Se is now 3.12 Å away), and lies 0.5 Å off the site. At a charge of 0, it has 3 Se at 2.52 to 2.63 Å, where Hg had 4 Se at 2.66 to 2.68 Å (of which 1 Se is now 3.45 Å away), and lies 0.8 Å off the site. At a charge of −2, it has 1 Be at 2.13 Å and 2 Se at 2.46 to 2.69 Å, where Hg had 4 Se at 2.66 to 2.68 Å (of which 2 Se are now 3.41 Å away), and lies 1.1 Å off the site, and one Be atom has moved 0.8 Å towards the defect's site.", "That near the valence-band top, and at so high a charge, (+2/+1) may not lie in the gap at all, given the error of the correction for the cell's size."], "on_the_method": {"known_error": "This sort of defect wasn't checked systematically, but donors' levels deeper than 0.1 eV were 0.3 eV from measured ones on average, and anion vacancies' 0.5 eV."}}, "run_times": {"this_property": ["Our DFT code, r²SCAN single point (16 atoms, 36 k-points): 16 s on 4 vCPUs (AMD EPYC).", "Our DFT code, HSE06 single point (16 atoms, 54 k-points): 5.3 min on 16 vCPUs (Intel Xeon).", "Our DFT code, r²SCAN single point with band energies (16 atoms, 54 k-points, bands at 4 k-points): 27 s on 4 vCPUs (AMD EPYC).", "Our DFT code, r²SCAN DFPT Γ-point phonons, permittivity and Born charges with their ground state (16 atoms, 72 k-points, further k-points of its own for the field's response): 3.0 min on 16 vCPUs (AMD EPYC).", "pydefect, finite-size charge corrections, 29 runs: 2 to 4 s each on 4 vCPUs (AMD EPYC), summing to 70 s.", "Its runs, timed or not, include those on the perfect crystal, and the semilocal search for the defect's structures."]}}